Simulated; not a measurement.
{"formula": "BiCu3O2(SeO3)2Cl", "space_group": "Pmmn", "property": "relaxed structure and ground state", "method": {"name": "HSEsol", "program": "dft", "in_general": "The crystal is relaxed with density functional theory in a plane-wave PAW code, using HSEsol, a hybrid of PBEsol with a quarter of exact exchange at short range, with spin. DFT starts from a learned potential's guess (PET-MAD or PET-OMat) where that lies near the starting structure, and from the starting structure too where the guess goes far. A few collinear magnetic orders are tried wherever a moment survives, and the relaxation keeps the starting symmetry unless such an order lowers it. All this is at 0 K, for perfectly ordered crystals, without zero-point energy, spin–orbit coupling, a Hubbard U or long-range dispersion forces. Here r²SCAN relaxes each crystal first and searches its magnetic orders. HSEsol then relaxes it again on a coarser k-mesh, and its energy is corrected to the usual mesh by the change that r²SCAN shows between the two. In HSE06, where we tested it, that leaves an error of about 2 meV per atom in an insulator, and up to 20 in a metal. Where both functionals give a crystal no moments and a gap of over 0.15 eV, and r²SCAN shows that the coarser mesh displaces its structure, that is corrected in the same way.", "caveats": ["Spin–orbit coupling, which is left out, may narrow this gap. In our tests on 266 insulators with bismuth, pooled over methods from PBE and r²SCAN to hybrids and G₀W₀, it took 0.45 eV off the gap in the median, and up to 1.7.", "HSEsol keeps HSE06's screening length, which HSE06's authors chose partly by its agreement with 13 solids' measured band gaps, and this crystal may have been among them."]}, "structure": {"origin_choice": 2, "cell": {"a": 6.293, "b": 9.571, "c": 7.207}, "sites": [["Bi", "2a", 0.25, 0.25, 0.2412], ["Cu", "2a", 0.25, 0.25, 0.7932], ["Cu", "4c", 0, 0, 0], ["Se", "4e", 0.25, 0.5565, 0.6112], ["Cl", "2b", 0.25, 0.75, 0.1423], ["O", "4e", 0.25, 0.1137, 0.9906], ["O", "4e", 0.25, 0.1171, 0.5903], ["O", "8g", 0.0409, 0.583, 0.7554]], "relaxed_in": "HSEsol", "starting_structure": "a measured one from the Crystallography Open Database", "before_relaxation": {"space_group": "Pmmn", "origin_choice": 2, "cell": {"a": 6.354, "b": 9.63, "c": 7.22}, "sites": [["Bi", "2a", 0.25, 0.25, 0.2416], ["Cu", "2a", 0.25, 0.25, 0.7922], ["Cu", "4c", 0, 0, 0], ["Se", "4e", 0.25, 0.557, 0.6096], ["Cl", "2b", 0.25, 0.75, 0.1488], ["O", "4e", 0.25, 0.1113, 0.9941], ["O", "4e", 0.25, 0.1173, 0.5872], ["O", "8g", 0.0409, 0.5836, 0.7552]]}}, "values": {"volume_Å3_per_atom": 14.47, "density_g_per_cm3": 5.52, "formation_energy_eV_per_atom": -0.923, "band_gap_eV": 3.14, "least_direct_gap_eV": 3.28, "magnetic_order": "ferromagnetic", "net_spin_moment_μB_per_formula_unit": 3.0, "largest_atomic_spin_moment_μB": 0.74}, "measured": ["Measured at an unlisted temperature: a = 6.354 Å, b = 9.630 Å and c = 7.220 Å (Pring et al., American Mineralogist 75, 1421, 1990; COD 9001309). The relaxed volume is 1.7% smaller. In the measured cell, the relaxed fractional coordinates put every atom within 0.05 Å of its measured place."], "notes_on_the_results": {"notes": ["Relaxed BiCu₃O₂(SeO₃)₂Cl: space group Pmmn, 30 atoms in the primitive cell, 14.47 Å³ per atom, 5.52 g/cm³", "Neighbours: Bi has 8 O (2 at 2.23, 4 at 2.43 and 2 at 2.82 Å). Cu1 and Cu2 have 4 O at 1.91 to 1.95 Å and 2 Cl at 3.04 to 3.18 Å. Se has 3 O (1 at 1.67 and 2 at 1.70 Å) [SeO₃ trigonal pyramid]. Cl has 6 Cu (4 at 3.04 and 2 at 3.18 Å). O1 has 3 Cu (2 at 1.91 and 1 at 1.93 Å) and 1 Bi at 2.23 Å. O2 has 1 Se at 1.67 Å, 1 Cu at 1.94 Å (Se–O–Cu 126°) and 1 Bi at 2.82 Å. O3 has 1 Se at 1.70 Å, 1 Cu at 1.95 Å (Se–O–Cu 127°) and 1 Bi at 2.43 Å. The shortest Cu–Cu distance is 3.15 Å, Cu–Se 3.21 Å and Bi–Cu 3.23 Å.", "The strongest bonds, judged by their lengths, form layers, and the shortest contact between those is Bi–O at 2.82 Å.", "Formation energy: −0.923 eV per atom, from rhombohedral Bi (space group R-3m), fcc Cu (space group Fm-3m), trigonal Se (space group P3_121), Cl₂ molecules and O₂ molecules.", "Magnetism: ferromagnetic, with a net moment of 3.00 μB per formula unit (μ₀M = 0.161 T). The moments within atomic spheres, whose radii are about 0.4 of each atom's shortest bond and so grow with it, are Cu1 0.74, Cu2 0.74, O1 0.20, O2 0.05, O3 0.05 μB. r²SCAN searched the magnetic orders from 18 collinear starts, and its best with opposed spins was then relaxed in HSEsol too. In HSEsol that lies 0.0 meV per Cu above parallel spins, which is too little to rank them. In r²SCAN itself, the best order with opposed spins lies within 0.1 meV per Cu of parallel spins.", "r²SCAN had relaxed the crystal to 14.81 Å³ per atom.", "Band gap (HSEsol): 3.14 eV, indirect, from Γ to the zone-boundary point k = (0, 0, 0.5). Both edges belong to the minority spin. The least direct gap within one spin is 3.28 eV, at Γ. Spin–orbit coupling, which is left out, may narrow this gap. In our tests on 266 insulators with bismuth, pooled over methods from PBE and r²SCAN to hybrids and G₀W₀, it took 0.45 eV off the gap in the median, and up to 1.7. On this structure r²SCAN's gap is 1.10 eV, and its least direct gap within one spin is 1.25 eV. Here k is in the reciprocal axes of the conventional cell."]}, "run_times": {"this_calculation": ["The learned potential PET-MAD, first guess at the structure, which DFT may not use (30 atoms): 13 s on 4 vCPUs (AMD EPYC).", "r²SCAN single point, 14 runs: from 21 s (30 atoms, 18 k-points, light settings) to 66 s (30 atoms, 18 k-points, spin-polarised, light settings) on 4 vCPUs, summing to 9.3 min.", "r²SCAN single point, 10 runs (spin-polarised): from 10 s (30 atoms, 18 k-points, light settings) to 47 s (60 atoms, 48 k-points) on 16 vCPUs, summing to 4.0 min.", "r²SCAN relaxation, 5 runs (spin-polarised): from 26 s (30 atoms, 96 k-points, 2 steps) to 62 s (60 atoms, 48 k-points, 2 steps) on 16 vCPUs, summing to 3.2 min.", "HSEsol single point, 2 runs (30 atoms, 8 k-points, spin-polarised): 2.5 to 2.7 min each on 16 vCPUs (AMD EPYC).", "HSEsol single point, 2 runs (60 atoms, 4 k-points, spin-polarised): 8.2 to 15 min each on 32 vCPUs (AMD EPYC).", "PBEsol+U single point, 4 runs (spin-polarised): from 17 s (30 atoms, 8 k-points) to 25 s (60 atoms, 4 k-points) on 4 vCPUs, summing to 78 s.", "PBEsol+U search for the lowest filling of the orbitals, 2 runs (spin-polarised, light settings): 26 s (60 atoms, 4 k-points) and 92 s (30 atoms, 8 k-points) on 4 vCPUs (AMD EPYC).", "HSEsol relaxation (30 atoms, 8 k-points, spin-polarised, 7 steps): 16 min on 16 vCPUs (AMD EPYC).", "HSEsol relaxation (60 atoms, 4 k-points, spin-polarised, 8 steps): 50 min on 32 vCPUs (Intel Xeon).", "r²SCAN single point with band energies, 2 runs (30 atoms, 96 k-points, spin-polarised): 20 s (bands at 15 k-points) and 50 s (bands at 57 k-points) on 16 vCPUs.", "HSEsol single point with band energies (30 atoms, 24 k-points, bands at 2 k-points, spin-polarised): 6.7 min on 32 vCPUs (AMD EPYC).", "Together these used 52 vCPU-hours."]}}